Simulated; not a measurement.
{"formula": "Sc2Mg2PtCuZn2", "space_group": "P-4m2", "property": "electric field gradients and quadrupole couplings", "method": {"name": "r²SCAN", "program": "dft", "known_error": "In our tests on 74 crystals, 83 quadrupole couplings of various elements lay typically 10% from the measured ones, and within 25% four times in five, though small ones can be far off."}, "notes": ["Spin–orbit coupling is left out, which can move the gradients at and beside Pt. In our tests it moved some heavy elements' by next to nothing, and Bi's in Bi₂Se₃ by over half."], "caution": "Some of these results are doubtful; see the notes after them.", "structure": {"cell": {"a": 4.564, "c": 6.473}, "sites": [["Sc", "2g", 0, 0.5, 0.2488], ["Mg", "2g", 0, 0.5, 0.7478], ["Pt", "1a", 0, 0, 0], ["Cu", "1c", 0.5, 0.5, 0.5], ["Zn", "1b", 0.5, 0.5, 0], ["Zn", "1d", 0, 0, 0.5]], "relaxed_in": "r²SCAN", "starting_structure": "a calculated one from the Open Quantum Materials Database"}, "values": {"sites": null}, "ground_state": {"method": "r²SCAN", "program": "dft", "energy_above_hull_meV_per_atom": 35, "magnetic_order": "none"}, "notes_on_the_results": {"notes": ["The gradients are for atoms at rest. Vzz is the tensor's principal value of largest size, in 10²¹ V/m², and η its asymmetry. A site's number counts its element's sites in the structure's order. None is given as a value, since a gradient at Pt didn't settle.", "The gradient at Pt didn't settle, since its Vzz of about +1.11 changes by 0.28 on a coarser mesh of k-points.", "Vzz at other sites: Sc +1.15 (with η = 0.99, so of unsure sign), Mg +0.26 (with η = 0.95, so of unsure sign), Cu −0.46, Zn1 −1.48, Zn2 +1.39.", "At another element's site that isn't called unsure, a coarser mesh of k-points may change the gradient by up to a quarter, or by 0.04 × 10²¹ V/m² where it is small."]}, "run_times": {"this_property": ["r²SCAN single point with electric field gradients (8 atoms, 2,916 k-points, 800 eV cutoff): 57 s on 16 vCPUs (AMD EPYC).", "r²SCAN single point with electric field gradients (8 atoms, 1,372 k-points, 800 eV cutoff): 1.9 min on 4 vCPUs (AMD EPYC).", "Together these used 23 vCPU-minutes."]}}